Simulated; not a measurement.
{"formula": "K2O2", "space_group": "Cmce", "property": "relaxed structure and ground state", "method": {"name": "BEEF-vdW", "program": "VASP 6.6.1", "in_general": "The crystal is relaxed with density functional theory in VASP, a plane-wave PAW code, using BEEF-vdW, a nonlocal van der Waals functional that was trained on molecules, solids and surfaces, with spin. DFT starts from a learned potential's guess (PET-MAD or PET-OMat) where that lies near the starting structure, and from the starting structure too where the guess goes far. A few collinear magnetic orders are tried wherever a moment survives, and the relaxation keeps the starting symmetry unless such an order lowers it. All this is at 0 K, for perfectly ordered crystals, without zero-point energy, spin–orbit coupling or a Hubbard U. VASP gives the energies, forces and stresses, and our own optimiser moves the atoms and the cell, with the stress corrected for the finite cutoff."}, "notes": ["Its formula, as written here, counts as 2 formula units."], "values": {"volume_Å3_per_atom": 20.28, "density_g_per_cm3": 2.26, "formation_energy_eV_per_atom": -1.099, "band_gap_eV": 2.34, "least_direct_gap_eV": 2.41, "magnetic_order": "none"}, "structure": {"cell": {"a": 6.9, "b": 7.144, "c": 6.583}, "sites": [["K", "8e", 0.25, 0.1584, 0.25], ["O", "8f", 0, 0.0862, 0.57]], "relaxed_in": "BEEF-vdW", "starting_structure": "a measured one from the Crystallography Open Database", "before_relaxation": {"space_group": "Cmce", "cell": {"a": 6.736, "b": 7.001, "c": 6.479}, "sites": [["K", "8e", 0.25, 0.16, 0.25], ["O", "8f", 0, 0.088, 0.566]]}}, "measured": ["Measured at an unlisted temperature: a = 6.736 Å, b = 7.001 Å and c = 6.479 Å (Wyckoff, Crystal Structures, volume 1, 1963; COD 9008989). The relaxed volume is 6.2% larger. In the measured cell, the relaxed fractional coordinates put every atom within 0.03 Å of its measured place."], "notes_on_the_results": {"notes": ["Relaxed K₂O₂ (its formula unit is taken as KO): space group Cmce, 8 atoms in the primitive cell, 20.28 Å³ per atom, 2.26 g/cm³", "Neighbours: K has 6 O (2 at 2.73, 2 at 2.77 and 2 at 2.78 Å). O has 1 O at 1.54 Å and 6 K (2 at 2.73, 2 at 2.77 and 2 at 2.78 Å). The shortest K–K distance is 3.45 Å.", "Formation energy: −1.099 eV per atom, from bcc K (space group Im-3m) and O₂ molecules.", "Magnetism: no moments survive from a start with parallel spins.", "Band gap (BEEF-vdW): 2.34 eV, indirect, from the zone-boundary point k = (0, 1, 0) to a point near k = (0, 0.31, 0). The least direct gap is 2.41 eV, at a point near k = (0, 0.31, 0). Here k is in the reciprocal axes of the conventional cell."]}, "run_times": {"this_calculation": ["VASP, BEEF-vdW single point, 2 runs (8 atoms): 45 s (32 k-points, spin-polarised, light settings) and 53 s (144 k-points) on 16 vCPUs.", "The learned potential PET-OMat, finite-difference Hessian to precondition DFT's relaxation (8 atoms): 10 s on 4 vCPUs (AMD EPYC).", "VASP, BEEF-vdW relaxation (8 atoms, 32 k-points, 3 steps): 78 s on 16 vCPUs (Intel Xeon).", "VASP, BEEF-vdW single point with band energies (8 atoms, 72 k-points, bands at 104 k-points): 73 s on 16 vCPUs (AMD EPYC).", "Together these used 67 vCPU-minutes."]}}